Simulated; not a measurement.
{"formula": "IrAuSn2", "space_group": "P-3m1", "property": "orbital make-up of the electronic states", "method": {"name": "r²SCAN, with Löwdin's projections of the states", "program": "our DFT code", "known_error": "In our tests on 61 crystals, our DFT code and VASP agreed within 0.05 eV on a centre and 1 point on a share nine times in ten, but another choice of orbitals often changes a share by 10 to 60% of itself, and typically moves a centre by 0.1 eV, or by 0.3 for an early metal's d and 0.7 for a metal's p."}, "notes": ["Our DFT code projects the states on free atoms' orbitals, made orthogonal by Löwdin's method, and our own script averages over energy, so counts and shares are approximate.", "A shell's centre is the mean energy of the middle 80% of its filled states, over all its element's atoms, and its marks are the means around their 10% and 90% points. Its count includes its share of the bonds, so a formally empty shell has one too.", "Energies are from the Fermi level, and states are counted down to −12 eV, or −17 for Sn 5s and Sn 5p. A shell may have gaps between its marks, so its centre is a mean and needn't be a level. Weight in a distant band can pull a mark far out, and the centre too.", "Densities of states are of both spins, and are converged to about 5%, except beside narrow peaks and in dips. Those at the Fermi level are averaged over about 0.1 eV, so beside a steep edge they take in its tail.", "The rest of the states lies in shells that aren't named, such as most elements' outer s, or in no orbital, as between the atoms. Most metals' empty p shells aren't projected on, so their neighbours' counts and shares take in part of that weight.", "These states are calculated without spin–orbit coupling, which would split Au 5d, Ir 5d and Sn 5p."], "structure": {"cell": {"a": 4.194, "c": 5.506}, "sites": [["Ir", "1a", 0, 0, 0], ["Au", "1b", 0, 0, 0.5], ["Sn", "2d", "1/3", "2/3", 0.2186]], "relaxed_in": "r²SCAN", "starting_structure": "a calculated one from the Open Quantum Materials Database"}, "values": {"filled_shells": {"Ir 5d": {"electrons_per_atom": 8.2, "centre_eV": -2.84, "lower_mark_eV": -5.6, "upper_mark_eV": -1.2}, "Au 5d": {"electrons_per_atom": 9.6, "centre_eV": -5.22, "lower_mark_eV": -6.5, "upper_mark_eV": -3.4}, "Sn 5s": {"electrons_per_atom": 1.5, "centre_eV": -7.66, "lower_mark_eV": -10.0, "upper_mark_eV": -2.5}, "Sn 5p": {"electrons_per_atom": 2.6, "centre_eV": -3.7, "lower_mark_eV": -7.3, "upper_mark_eV": -0.6}}, "states_at_the_fermi_level_per_eV_per_atom": 0.38, "mean_states_per_eV_per_atom_in_ranges_from_the_fermi_level": {"−1.5 to 0 eV": 0.45, "−0.3 to 0 eV": 0.42, "0 to 0.3 eV": 0.37, "0 to 1.5 eV": 0.39}, "shares_at_the_fermi_level_percent": {"Sn 5p": 50, "Ir 5d": 27, "Sn 5s": 8, "Au 5d": 7, "the rest": 8}, "states_at_the_fermi_level_per_eV_per_atom_of_its_element": {"Ir 5d": 0.42, "Au 5d": 0.1, "Sn 5s": 0.058, "Sn 5p": 0.39}}, "ground_state": {"method": "r²SCAN", "program": "our DFT code", "energy_above_hull_meV_per_atom": 4, "magnetic_order": "none"}, "notes_on_the_results": {"notes": ["Within 1.5 eV of the Fermi level the density of states, per eV and atom and averaged over about 0.1 eV, is highest (0.63) at −1.25 eV. Within 1.5 eV of the Fermi level it is lowest (0.30) at the lower end of that range."]}, "run_times": {"this_property": ["Our DFT code, r²SCAN single point with density of states (4 atoms, 700 k-points, 3,888-point k-mesh for the density of states): 30 s on 4 vCPUs (AMD EPYC)."]}}